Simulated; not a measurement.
{"formula": "CdZnS2", "space_group": "Pna2_1", "property": "point defect", "of": {"defect": "S vacancy", "site": ["S", "4a", 0.097, 0.1386, 0.6083]}, "method": {"name": "r²SCAN supercell at one k-point, searched from several starting structures in PBEsol, corrected for its size, and set against HSE06's band edges", "program": "VASP 6.6.1, with our DFT code for the band edges and the permittivity, and pydefect 0.10.1 for the correction", "known_error": "Seven anion vacancies' levels were 0.6 eV from measured ones on average; formation energies were 0.5 eV off for Schottky and Frenkel pairs, nearly all in halides, and a like calculation of neutral oxygen vacancies was 0.8 eV off."}, "notes": ["The remaining notes are on the crystal's structure and ground state.", "The gap in r²SCAN is typically 20 to 30% too narrow, by our tests."], "caution": "Some of these results are doubtful; see the notes after them.", "values": {"host_band_gap_eV": 2.69, "stable_charges": [2, 0], "further_charges_may_be_stable": true, "transition_levels": [{"charges": "+2/0", "above_valence_band_eV": 1.39, "below_conduction_band_eV": 1.3}], "formation_energy_with_fermi_level_at_valence_band_top_eV": {"+2": -1.13, "+1": 0.62, "0": 1.65}, "formation_energy_with_fermi_level_in_mid_gap_eV": 1.56, "growth_for_these_energies": {"favours_the_defect": "most", "chemical_potentials_from_elements_at_0_K_eV": {"S": -1.62}, "in_equilibrium_with": ["the phases into which the crystal would decompose, in its place", "elemental Cd", "solid CdS from the Materials Project"]}, "opposite_growth": {"chemical_potentials_from_elements_at_0_K_eV": {"S": 0.0}, "in_equilibrium_with": ["the phases into which the crystal would decompose, in its place", "elemental S"], "adds_to_formation_energy_eV": 1.62}, "capture_of_a_carrier": {"charge_before": 1, "captures": "electron", "zero_phonon_line_eV": 1.66, "relaxation_energy_eV": 0.94, "mean_phonon_energy_meV": 16, "huang_rhys_factor": 58.7, "classical_barrier_to_nonradiative_capture_eV": 0.14, "emission_peak_if_radiative_eV": 0.72, "emission_width_at_300_K_eV": 0.53}}, "structure": {"cell": {"a": 6.866, "b": 7.988, "c": 6.5}, "sites": [["Cd", "4a", 0.0876, 0.1235, 0], ["Zn", "4a", 0.0781, 0.6261, -0.0003], ["S", "4a", 0.0678, 0.6115, 0.6402], ["S", "4a", 0.097, 0.1386, 0.6083]], "relaxed_in": "r²SCAN", "starting_structure": "a calculated one from the Alexandria database"}, "ground_state": {"method": "r²SCAN", "program": "our DFT code", "energy_above_hull_meV_per_atom": 6, "magnetic_order": "none"}, "notes_on_the_results": {"notes": ["Charges from +2 to 0 were calculated, in a supercell of 48 atoms whose images lie 9.5 Å apart. There, at one mean-value k-point, away from Γ, VASP relaxed eight defect structures with PBEsol, and then, with r²SCAN, the best at each charge that the defect held. A relaxation stops, often at its first step in the second functional, once it is predicted to gain under 4 meV more in the first or 8 meV in the second, and that gain is counted. One that runs out of steps may have up to 50 meV left. The size correction (after Kumagai and Oba) uses a static permittivity of 8.6 to 9.2 by axis. Of two sites it is on the one that is lowest at a charge of +2, by 0.07 eV in PBEsol. Its other charges were started only there, and on another site its levels may differ.", "Aligned by the mean electrostatic potential, HSE06's valence-band top lies 0.42 eV below r²SCAN's, and its conduction-band bottom 0.19 eV above r²SCAN's, whose gap is 2.07 eV with the supercell's settings. Unless it is said below, a deep level stays put while those edges move, so its depth changes by that edge's shift.", "The level (+2/0) takes more than one electron at once (negative U), and there the charge +1 lies 0.36 eV higher.", "At a charge of +2, its 2 nearest Zn (at first 2.34 Å away) move about 0.6 Å outwards, and its 2 nearest Cd (at first 2.55 Å away) move about 0.65 Å outwards. At a charge of 0, its 2 nearest Zn (at first 2.34 Å away) move about 0.35 Å outwards, and its 2 nearest Cd (at first 2.55 Å away) move about 0.65 Å inwards.", "These energies put the crystal 6 meV per atom above its competing phases of other formulas, which is within the functional's error, so it is taken as level with them, which narrows the chemical potentials' range or fixes them.", "At a charge of +1 the defect can capture an electron from the conduction-band bottom, which frees 1.66 eV. The atoms then move, by 7.2 amu^½ Å in mass-weighted distance, and give 0.94 eV to phonons, so the emission peaks at 0.72 eV. Of that relaxation, 0.13 eV is the correction for the cell's size, mostly for the ions' polarisation beyond it. The motion and its forces are only those within the cell. By the forces that set off that motion, the phonons' mean energy is 16 meV, and so the Huang–Rhys factor is 59. That makes the band 0.29 eV wide at half its height in the cold, and 0.53 eV at 300 K. The two states' parabolas cross 0.14 eV up, which is the classical barrier to capture without light. Any error in HSE06's gap passes into these energies. This capture is at the level (+1/0), 1.03 eV above the valence-band top and 1.66 eV below the conduction-band bottom. That isn't among the levels above, since the state at a charge of +1 misses being stable by 0.36 eV where it comes nearest. In that state, with one unpaired electron and 54% of the atoms' spin on two Cd and one S, its 2 nearest Zn (at first 2.34 Å away) move about 0.5 Å outwards, and its 2 nearest Cd (at first 2.55 Å away) move about 0.2 Å inwards. Stiff modes rule the phonons' mean energy, so the Huang–Rhys factor is a lower bound. In our tests in GaN, this method's emission peaks were 0.15 to 0.9 eV too low.", "No run was made at a negative charge, since the search stops where PBEsol shows no level of the defect's own for more electrons, so such a state isn't ruled out.", "With the Fermi level less than 0.56 eV above the valence-band top its energy is below zero, so it would form until it had pushed the Fermi level back.", "HSE06 often makes so wide a gap too narrow, by a few tenths of an eV or, in the widest, by over 2 eV, so levels may lie further from one edge or both than is given, and one just inside the true gap may be missed. The edges' error also passes into the formation energies of charged states, and of those with a shallow or localised carrier."]}, "run_times": {"this_property": ["Our DFT code, r²SCAN single point (16 atoms, 36 k-points): 22 s on 4 vCPUs (AMD EPYC).", "Our DFT code, HSE06 single point (16 atoms, 36 k-points): 91 s on 16 vCPUs (AMD EPYC).", "Our DFT code, r²SCAN single point with band energies (16 atoms, 54 k-points, bands at 4 k-points): 28 s on 4 vCPUs (AMD EPYC).", "Our DFT code, r²SCAN DFPT Γ-point phonons, permittivity and Born charges with their ground state (16 atoms, 48 k-points, 150-point k-mesh for the density and further k-points of its own for the field's response): 2.8 min on 16 vCPUs (AMD EPYC).", "pydefect, finite-size charge corrections, 8 runs: 2 to 3 s each on 4 vCPUs, summing to 18 s.", "Its runs, timed or not, include those on the perfect crystal, and any on an element, but not those behind its hull of competing phases."]}}